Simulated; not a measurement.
{"film": "amorphous Y₂Si₂O₇", "guest": "Nb", "method": "Plane-wave PAW DFT in our DFT code, at Γ, in fixed periodic cells with one added atom of the guest. Many starts were proposed by a learned potential, and r²SCAN found every structure here, with a cutoff of 330 eV, coarse grids and a held total spin. Energies are single points at those structures, with a free spin and the program's search for lower electronic states, in r²SCAN, r²SCAN+rVV10 and PBEsol at 570 eV, and in HSE06 and DD-PBE0 at 510 eV. (The cutoffs are smooth, and the program's warnings quote their upper ends, 10% higher.) Another method may prefer another site, spin or path than r²SCAN's. DD-PBE0 is PBE0 with 1/ε∞ of exact exchange, here 0.32. A full shell with a wide gap was tested for a magnetic state only in r²SCAN. There is no spin–orbit coupling, and no thermal or zero-point term. A cell's highest filled and lowest empty Kohn–Sham levels are given where they lie at the guest, shifted for its images, which can put them outside the gap.", "cells": "The film is modelled by 5 periodic cells, with no surface, which were chosen from 8 for a low energy and a wide gap. They were quenched from the melt, with springs to keep hot anions from pairing: 5 by the learned potential NEP89, under 1 GPa, at a median of about 9 K/ps. The learned potential PET-MAD-S 1.6 then annealed each briefly and kept whichever of 210 or more local disturbances lowered it, and r²SCAN+rVV10 relaxed it to zero stress. This record uses 2 of them.", "check_against_measurements": "We found no measured energy of solution or charge level to check these against. Ten ions' bonds in silica, two silicate glasses and As₂Se₃ were a mean of 3.7% from those in X-ray absorption, and mostly too long, which missed our mark of 3%. The measured ions have compensating charges nearby, which these lack, and six are in a glass of another composition.", "known_errors": "Cells scatter by a median 0.14 eV, and in 10 trials another seed's first search moved the stablest energy by a mean of 0.15 eV (each about 6% of a typical one), and at worst by 0.65 eV. In cells four times as large, 9 energies at charge +1 moved by a mean of 0.02 eV (about 1%), 16 at +2 by 0.10 eV (2%), and 10 at higher charges by 0.25 eV (5%), and at worst by 0.53 eV. About a tenth of charged sites have a potential that is centred away from the guest, and can be further off. VASP's r²SCAN, at the same structures, differed from 21 energies of solution by a mean of 0.04 eV (1.5%). A search twice as hard found a site over 0.1 eV lower for 16 of 81 charges, and ended that much higher for 3. Real films have rarer and deeper sites, and other defects, than a few small cells do, and their density may differ.", "film_alone": {"atoms_in_a_cell": {"O": 70, "Si": 20, "Y": 20}, "density_g_per_cm3": 4.04, "r²SCAN_permittivity_at_Γ_as_a_median_of_three_cells": {"static": 10.99, "optical": 3.09}, "gap_at_Γ_eV": {"r²SCAN": 4.9, "r²SCAN+rVV10": 4.79, "PBEsol": 4.26, "HSE06": 6.02, "DD-PBE0": 7.46}}, "definitions": "An energy of solution is that of moving one atom from its own crystal (bcc Nb, relaxed in each semilocal method on a dense mesh), or from the vacuum, to the lowest site found in a cell. Any electrons go to or from the middle of that method's gap. A real contact sets another Fermi level, and each eV higher adds the charge × 1 eV, so a negative energy needn't mean that the metal dissolves. A charge is the whole cell's, and needn't be the guest's oxidation state. Its images are corrected by Kumagai and Oba's scheme. Charges from 0 to +5 were tried. A learned potential relaxed over 100 starts in a cell, in its voids and its bonds, and at each charge r²SCAN relaxed the lowest few and some others. In cell 1 r²SCAN also started from low sites found there for Fe, Pt and V. The guest replaces no atom, so a slow reaction with the film could end lower. A charge has values only if r²SCAN leaves no loose electron, hole or spin in the film in at least half of the cells, though the film's own bonds may take up or give a pair of electrons. A level under 0 or over the gap lies in a band. Two of the film's atoms count as bonded up to 0.33 Å over their covalent radii's sum, unless both are Si, Ge, B or P and they share two or more N, O or C neighbours. A bond is listed as broken or made only if their distance also changes by over 0.5 Å, and a metal's contacts with metals, Si or Ge aren't listed.", "stablest_charge_at_mid-gap": {"r²SCAN": "+4", "r²SCAN+rVV10": "+4", "PBEsol": "+4", "HSE06": "+4", "DD-PBE0": "+4"}, "its_mean_energy_of_solution_eV": {"from_its_crystal": {"r²SCAN": -0.71, "r²SCAN+rVV10": -1.02, "PBEsol": -0.44}, "from_the_free_atom": {"r²SCAN": -7.13, "r²SCAN+rVV10": -7.78, "PBEsol": -8.14, "HSE06": -7.98, "DD-PBE0": -8.48}}, "references'_moments_μB": {"the_free_atom": 5.0}, "mean_charge_levels_over_the_valence_edge_eV": {"r²SCAN": {"+5/+4": 1.21, "+4/+3": 2.54, "+3/+2": 3.38, "+2/+1": 3.56, "+1/0": 3.81}, "r²SCAN+rVV10": {"+5/+4": 1.2, "+4/+3": 2.53, "+3/+2": 3.34, "+2/+1": 3.54, "+1/0": 3.79}, "PBEsol": {"+5/+4": 1.2, "+4/+3": 2.4, "+3/+1": 2.99, "+1/0": 3.85}, "HSE06": {"+5/+4": 1.94, "+4/+3": 3.33, "+3/+2": 4.29, "+2/+1": 4.39, "+1/0": 4.76}, "DD-PBE0": {"+5/+4": 2.66, "+4/+3": 4.11, "+3/+2": 5.15, "+2/+1": 5.31, "+1/0": 5.59}}, "methods_agree_on": {"the_stablest_charge": true, "the_sign_from_its_crystal": true, "the_sign_from_the_free_atom": true}, "by_charge": {"0": {"mean_from_its_crystal_eV": {"r²SCAN+rVV10": 2.6, "PBEsol": 3.27}, "mean_from_the_free_atom_eV": {"r²SCAN": -3.64, "r²SCAN+rVV10": -4.16, "PBEsol": -4.44, "HSE06": -3.25, "DD-PBE0": -3.24}, "r²SCAN_lowest_sites": {"cell 1": {"film's_bonds_changed": {"broken": {"Y–O": 9, "Si–O": 1}, "made": {"Y–O": 6, "Si–O": 1}}, "neighbours_Å": "O 2.11, O 2.20, O 2.22, O 2.32, O 2.32", "guest's_Bader_charge_e": 1.11, "cell's_moment_μB": 3.0, "guest's_Hirshfeld_moment_μB": 2.43, "highest_filled_level": {"over_the_film's_valence_edge_eV": 3.78, "share_on_the_guest": 0.41}, "atoms_within_3.6_Å_of_the_guest_xyz": "O 2.00 0.46 -0.51; O -0.65 -1.02 1.84; O 0.97 -1.95 -0.43; O -0.03 0.64 -2.23; O -0.08 2.32 0.08; Si -1.59 2.79 -0.23; Y -2.45 0.43 2.05; Y -1.44 -2.81 0.77; Y 2.99 -1.28 0.53; O -2.77 1.91 0.40; Y 0.81 -0.14 3.29; Y 2.10 2.61 -0.74; Si 0.60 -2.96 -1.65; Y 2.29 -0.38 -2.57; O 2.74 0.26 2.17; Si -0.84 1.85 -2.91; O -0.73 1.41 3.23"}, "cell 2": {"film's_bonds_changed": {"broken": {"Y–O": 14, "Si–O": 3}, "made": {"Y–O": 18, "Si–O": 2, "Si–Si": 1}}, "guest's_Bader_charge_e": 1.58, "cell's_moment_μB": 3.0, "guest's_Hirshfeld_moment_μB": 2.26, "highest_filled_level": {"over_the_film's_valence_edge_eV": 2.86, "share_on_the_guest": 0.69}, "lowest_empty_level": {"over_the_film's_valence_edge_eV": 4.26, "share_on_the_guest": 0.61}, "atoms_within_3.6_Å_of_the_guest_xyz": "O 0.90 1.49 1.20; O -0.74 1.67 -1.09; O 0.84 -1.40 1.45; O -1.60 -1.49 0.32; O 0.18 -1.45 -2.25; Si -2.90 -1.00 -0.50; O -2.01 1.39 1.95; O 2.60 -0.97 -1.71; Y 2.95 -1.32 0.51; O -2.43 -0.95 -2.11; Si 2.40 2.16 1.09; Si 0.00 2.92 -1.86; Si 0.66 -1.60 3.06; O 3.32 1.16 0.14; O -3.50 0.50 -0.28"}}}, "+1": {"mean_from_its_crystal_eV": {"r²SCAN": 1.42, "r²SCAN+rVV10": 1.21, "PBEsol": 1.54}, "mean_from_the_free_atom_eV": {"r²SCAN": -5.0, "r²SCAN+rVV10": -5.55, "PBEsol": -6.16, "HSE06": -5.0, "DD-PBE0": -5.1}, "r²SCAN_lowest_sites": {"cell 1": {"from_its_crystal_eV": 1.05, "charge_correction_in_that_eV": 0.19, "film's_bonds_changed": {"broken": {"Y–O": 9, "Si–O": 1}, "made": {"Y–O": 6, "Si–O": 1}}, "neighbours_Å": "O 2.04, O 2.12, O 2.22, O 2.27, O 2.29", "guest's_Bader_charge_e": 1.54, "cell's_moment_μB": 2.0, "guest's_Hirshfeld_moment_μB": 2.08, "highest_filled_level": {"over_the_film's_valence_edge_eV": 3.28, "share_on_the_guest": 0.59}, "atoms_within_3.6_Å_of_the_guest_xyz": "O 1.94 0.37 -0.51; O -0.70 -0.93 1.77; O 0.88 -2.01 -0.31; O -0.09 0.63 -2.18; O -0.08 2.28 0.11; O -2.67 1.59 0.34; Si -1.61 2.70 -0.17; Y 2.98 -1.36 0.57; Y -1.44 -2.90 0.81; Y 2.09 2.57 -0.71; O 2.61 0.21 2.19; Si 0.55 -2.98 -1.58; Y -2.56 0.43 2.25; Y 2.31 -0.44 -2.57; Y 0.76 -0.20 3.41; Si -0.90 1.85 -2.86"}, "cell 2": {"from_its_crystal_eV": 1.79, "charge_correction_in_that_eV": 0.13, "film's_bonds_changed": {"broken": {"Y–O": 32, "Si–O": 2}, "made": {"Y–O": 34, "Si–O": 3}}, "neighbours_Å": "O 1.93, O 2.14, O 2.16, O 2.20, O 2.21, Si 2.48, O 2.76", "guest's_Bader_charge_e": 1.7, "cell's_moment_μB": 0, "highest_filled_level": {"over_the_film's_valence_edge_eV": 3.24, "share_on_the_guest": 0.51}}}}, "+2": {"mean_from_its_crystal_eV": {"r²SCAN": 0.31, "PBEsol": 0.77}, "mean_from_the_free_atom_eV": {"r²SCAN": -6.11, "r²SCAN+rVV10": -6.7, "PBEsol": -6.93, "HSE06": -6.38, "DD-PBE0": -6.68}, "r²SCAN_lowest_sites": {"cell 1": {"from_its_crystal_eV": -0.16, "charge_correction_in_that_eV": 0.58, "film's_bonds_changed": {"broken": {"Y–O": 9, "Si–O": 1}, "made": {"Y–O": 5, "Si–O": 1}}, "neighbours_Å": "O 2.04, O 2.12, O 2.23, O 2.28, O 2.30", "guest's_Bader_charge_e": 1.55, "cell's_moment_μB": 3.0, "guest's_Hirshfeld_moment_μB": 2.09, "highest_filled_level": {"over_the_film's_valence_edge_eV": 3.1, "share_on_the_guest": 0.59}, "atoms_within_3.6_Å_of_the_guest_xyz": "O 1.93 0.39 -0.54; O -0.67 -0.92 1.78; O 0.91 -2.01 -0.34; O -0.05 2.28 0.08; O -0.21 0.59 -2.21; O -2.65 1.60 0.39; Si -1.60 2.70 -0.15; Y 2.98 -1.35 0.59; Y -1.41 -2.90 0.83; O 2.60 0.24 2.16; Y 2.14 2.56 -0.76; Y -2.54 0.41 2.27; Si 0.56 -2.99 -1.59; Y 2.29 -0.47 -2.55; Y 0.80 -0.19 3.44; Si -1.01 1.84 -2.87"}, "cell 2": {"from_its_crystal_eV": 0.78, "charge_correction_in_that_eV": 0.71, "film's_bonds_changed": {"broken": {"Y–O": 30, "Si–O": 2}, "made": {"Y–O": 34, "Si–O": 3}}, "neighbours_Å": "O 1.94, O 2.14, O 2.15, O 2.15, O 2.21, O 2.22", "guest's_Bader_charge_e": 2.08, "cell's_moment_μB": 1.0, "guest's_Hirshfeld_moment_μB": 1.47, "atoms_within_3.6_Å_of_the_guest_xyz": "O 0.71 -0.03 1.81; O 0.39 -0.34 -2.08; O 1.83 1.03 -0.42; O -1.97 -0.31 -0.78; O -0.61 1.94 -0.87; O -0.57 -2.08 0.51; Y -1.11 -1.98 -2.30; Si -1.18 3.03 0.21; Si 0.44 -3.29 0.14; O -1.00 2.64 1.75; Si -3.31 -0.25 0.19; Si 3.10 1.31 0.51; Si 1.65 0.08 -2.97; Y 0.57 -1.96 2.80"}}}, "+3": {"mean_from_its_crystal_eV": {"r²SCAN": -0.62, "r²SCAN+rVV10": -0.89, "PBEsol": -0.17}, "mean_from_the_free_atom_eV": {"r²SCAN": -7.04, "r²SCAN+rVV10": -7.65, "PBEsol": -7.87, "HSE06": -7.66, "DD-PBE0": -8.1}, "r²SCAN_lowest_sites": {"cell 1": {"from_its_crystal_eV": -0.93, "charge_correction_in_that_eV": 1.32, "film's_bonds_changed": {"broken": {"Y–O": 9, "Si–O": 1}, "made": {"Y–O": 6, "Si–O": 1}}, "neighbours_Å": "O 1.96, O 2.07, O 2.13, O 2.21, O 2.25, O 2.85", "guest's_Bader_charge_e": 2.0, "cell's_moment_μB": 2.0, "guest's_Hirshfeld_moment_μB": 1.5, "highest_filled_level": {"over_the_film's_valence_edge_eV": 2.4, "share_on_the_guest": 0.65}, "lowest_empty_level": {"over_the_film's_valence_edge_eV": 3.57, "share_on_the_guest": 0.54}, "atoms_within_3.6_Å_of_the_guest_xyz": "O 1.90 0.28 -0.42; O -0.57 -0.92 1.77; O -0.47 0.49 -2.02; O 0.01 2.20 0.07; O 0.89 -2.05 -0.21; O -2.48 1.35 0.39; Si -1.56 2.61 -0.07; O 2.52 0.10 2.23; Y 2.20 2.51 -0.64; Y -1.36 -2.99 0.95; Si 0.56 -3.06 -1.46; Y 2.38 -0.62 -2.45; Y -2.51 0.33 2.38; Si -1.12 1.79 -2.76; Y 3.05 -1.51 0.72; O 0.68 -2.15 -2.80"}, "cell 2": {"from_its_crystal_eV": -0.3, "charge_correction_in_that_eV": 1.39, "film's_bonds_changed": {"broken": {"Y–O": 34, "Si–O": 2}, "made": {"Y–O": 33, "Si–O": 3}}, "neighbours_Å": "O 2.00, O 2.12, O 2.15, O 2.16, O 2.20, O 2.22", "guest's_Bader_charge_e": 2.08, "cell's_moment_μB": 2.0, "guest's_Hirshfeld_moment_μB": 1.49, "highest_filled_level": {"over_the_film's_valence_edge_eV": 2.19, "share_on_the_guest": 0.64}, "atoms_within_3.6_Å_of_the_guest_xyz": "O 0.75 -0.10 1.85; O 1.81 1.03 -0.45; O 0.35 -0.36 -2.09; O -1.98 -0.31 -0.79; O -0.57 -2.07 0.49; O -0.64 1.92 -0.92; O -1.04 2.55 1.71; Si -1.21 3.01 0.17; Y -1.17 -1.97 -2.38; Si 0.38 -3.30 0.04; Si -3.34 -0.26 0.16; Si 3.09 1.29 0.46; Y 0.39 -2.06 2.67; Si 1.59 0.04 -3.03; Y 0.92 1.77 2.93"}}}, "+4": {"mean_from_its_crystal_eV": {"r²SCAN": -0.71, "r²SCAN+rVV10": -1.02, "PBEsol": -0.44}, "mean_from_the_free_atom_eV": {"r²SCAN": -7.13, "r²SCAN+rVV10": -7.78, "PBEsol": -8.14, "HSE06": -7.98, "DD-PBE0": -8.48}, "r²SCAN_lowest_sites": {"cell 1": {"from_its_crystal_eV": -1.16, "charge_correction_in_that_eV": 2.25, "film's_bonds_changed": {"broken": {"Y–O": 9, "Si–O": 1}, "made": {"Y–O": 5, "Si–O": 1}}, "neighbours_Å": "O 1.89, O 1.90, O 2.08, O 2.12, O 2.16", "guest's_Bader_charge_e": 2.42, "cell's_moment_μB": 1.0, "guest's_Hirshfeld_moment_μB": 0.8, "highest_filled_level": {"over_the_film's_valence_edge_eV": 1.23, "share_on_the_guest": 0.68}, "lowest_empty_level": {"over_the_film's_valence_edge_eV": 2.84, "share_on_the_guest": 0.61}}, "cell 2": {"from_its_crystal_eV": -0.26, "charge_correction_in_that_eV": 2.4, "film's_bonds_changed": {"broken": {"Y–O": 33, "Si–O": 2}, "made": {"Y–O": 34, "Si–O": 3}}, "neighbours_Å": "O 1.88, O 2.06, O 2.06, O 2.12, O 2.12, O 2.16", "guest's_Bader_charge_e": 2.51, "cell's_moment_μB": 1.0, "guest's_Hirshfeld_moment_μB": 0.78, "highest_filled_level": {"over_the_film's_valence_edge_eV": 1.07, "share_on_the_guest": 0.67}, "lowest_empty_level": {"over_the_film's_valence_edge_eV": 2.36, "share_on_the_guest": 0.63}, "atoms_within_3.6_Å_of_the_guest_xyz": "O 0.61 -0.02 1.78; O -0.46 -1.98 0.31; O 1.79 0.93 -0.44; O 0.33 -0.43 -2.05; O -1.96 -0.30 -0.75; O -0.58 1.89 -0.86; O -1.02 2.49 1.72; Si -1.20 2.99 0.20; Si 3.06 1.23 0.49; Si 0.40 -3.33 -0.01; Si -3.35 -0.29 0.17; Y -1.19 -2.04 -2.44; Si 1.57 -0.01 -3.01; Y 0.45 -2.09 2.67"}}}, "+5": {"mean_from_its_crystal_eV": {"r²SCAN+rVV10": 0.18, "PBEsol": 0.49}, "mean_from_the_free_atom_eV": {"r²SCAN": -5.89, "r²SCAN+rVV10": -6.58, "PBEsol": -7.21, "HSE06": -6.91, "DD-PBE0": -7.42}, "r²SCAN_lowest_sites": {"cell 1": {"charge_correction_in_that_eV": 3.6, "film's_bonds_changed": {"broken": {"Y–O": 9, "Si–O": 1}, "made": {"Y–O": 5, "Si–O": 1}}, "neighbours_Å": "O 1.83, O 1.86, O 1.99, O 2.00, O 2.05", "guest's_Bader_charge_e": 2.82, "cell's_moment_μB": 0, "lowest_empty_level": {"over_the_film's_valence_edge_eV": 1.41, "share_on_the_guest": 0.66}, "atoms_within_3.6_Å_of_the_guest_xyz": "O 1.78 0.34 -0.20; O -0.67 -0.78 1.55; O -0.64 0.40 -1.84; O -0.18 1.98 0.25; O 0.75 -1.84 -0.49; Si -1.74 2.56 0.11; O -2.74 1.39 0.58; Y 2.24 -0.74 -2.39; Si -1.26 1.74 -2.63; O 2.48 0.11 2.32; Y 2.12 2.60 -0.54; Si 0.36 -3.08 -1.54; Y 3.08 -1.54 0.86"}, "cell 2": {"from_its_crystal_eV": 0.99, "charge_correction_in_that_eV": 3.83, "film's_bonds_changed": {"broken": {"Y–O": 34, "Si–O": 2}, "made": {"Y–O": 32, "Si–O": 3}}, "neighbours_Å": "O 1.83, O 1.98, O 1.99, O 2.02, O 2.03, O 2.06", "guest's_Bader_charge_e": 2.93, "cell's_moment_μB": 0, "lowest_empty_level": {"over_the_film's_valence_edge_eV": 1.38, "share_on_the_guest": 0.64}, "atoms_within_3.6_Å_of_the_guest_xyz": "O 0.46 0.03 1.77; O -0.41 -1.92 0.24; O 1.82 0.74 -0.34; O -1.96 -0.10 -0.48; O 0.37 -0.50 -1.93; O -0.50 1.88 -0.65; Si -1.22 3.01 0.34; Si 3.01 1.21 0.64; O -1.09 2.51 1.86; Si 1.57 -0.01 -2.94; Si 0.43 -3.32 0.04; Si -3.40 -0.22 0.34; Y -1.15 -2.12 -2.45; Y 0.60 -2.10 2.81"}}}}, "doubts": ["Some of these results are doubtful; see the notes after them."], "notes_on_the_results": {"doubts": ["At charge 0 in cell 1, in r²SCAN, r²SCAN+rVV10, PBEsol, HSE06 and DD-PBE0, an electron lies in the film, away from the guest.", "At charge 0 in cell 1, the state in r²SCAN, r²SCAN+rVV10, PBEsol, HSE06 and DD-PBE0 has a moment of about 3 μB, but the structure was found with 5.", "At charge 0 in cell 2, the film ends 0.44 eV lower in r²SCAN once the guest is taken out again, and that gain isn't counted.", "At charge +1 in cell 1, in r²SCAN, r²SCAN+rVV10, PBEsol, HSE06 and DD-PBE0, an electron lies in the film, away from the guest.", "At charge +1, the cells' sites rank quite differently in PBEsol than in r²SCAN, so the mean there is probably too high, and its levels unsure.", "At charge +2 in cell 2, in r²SCAN, r²SCAN+rVV10, PBEsol, HSE06 and DD-PBE0, an electron lies in the film, away from the guest."]}, "run_times": ["the guest's starting places, by geometry alone, 2 runs: 9 to 15 s each on 4 vCPUs (AMD EPYC 9755).", "relaxations with a learned potential, and not DFT, 24 runs (111 atoms): 6 to 40 s each on one shared H100.", "relaxations at each charge, in r²SCAN at the searches' cutoff, in our DFT code, 2 runs (111 atoms): 268 to 295 s each on one H100.", "relaxations at each charge, in r²SCAN at the searches' cutoff, in our DFT code, 7 runs (111 atoms): 279 to 2,411 s each on 4 vCPUs (AMD EPYC 9755).", "relaxations of the film with the guest taken out, in r²SCAN at the searches' cutoff, in our DFT code, 8 runs (110 atoms): 159 to 921 s each on 4 vCPUs (AMD EPYC 9755).", "single points in r²SCAN, with the search for lower states, in our DFT code, 8 runs (110 atoms): 71 to 550 s each on 8 vCPUs (AMD EPYC 9755).", "single points in r²SCAN, then r²SCAN+rVV10, then PBEsol, with the search for lower states, in our DFT code, 14 runs (110 to 111 atoms): 135 to 637 s each on 8 vCPUs (AMD EPYC 9755, Intel Xeon).", "single points in HSE06, then DD-PBE0, with the search for lower states, in our DFT code, 2 runs (110 atoms): 15 to 20 s each on one H200.", "single points in HSE06, then DD-PBE0, with the search for lower states, in our DFT code, 12 runs (111 atoms): 16 to 51 s each on one H100.", "the free atom in r²SCAN, in our DFT code (1 atoms): 62 s on 8 vCPUs (AMD EPYC).", "the free atom in r²SCAN+rVV10, in our DFT code (1 atoms): 88 s on 8 vCPUs (AMD EPYC).", "the free atom in PBEsol, in our DFT code (1 atoms): 135 s on 8 vCPUs (AMD EPYC).", "the free atom in HSE06, in our DFT code (1 atoms): 79 s on 8 vCPUs (AMD EPYC).", "the free atom in DD-PBE0, in our DFT code (1 atoms): 163 s on 8 vCPUs (AMD EPYC 9755).", "the guest's own crystal, relaxed in r²SCAN, in our DFT code (1 atoms): 11 s on 8 vCPUs (AMD EPYC).", "the guest's own crystal, relaxed in r²SCAN+rVV10, in our DFT code (1 atoms): 13 s on 8 vCPUs (AMD EPYC).", "the guest's own crystal, relaxed in PBEsol, in our DFT code (1 atoms): 10 s on 8 vCPUs (AMD EPYC)."]}